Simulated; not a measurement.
{"formula": "Mg0.75Zn0.25WO4", "space_group": "P2/c", "property": "random alloy", "of": {"alloy": "Mg1-xZnxWO4", "x": 0.25}, "method": {"name": "r²SCAN on a special quasirandom cell of 120 atoms, at 0 K and without the entropy of mixing; the gap is HSE06's without spin–orbit coupling, self-consistent on one k-point, plus what a dense mesh adds in the end members, and with degenerate band edges averaged", "program": "The DFT code, and icet 4.0 for the arrangement", "known_error": "In our tests on 35 oxides of early transition metals to which it gave over 4 eV, HSE06's gap was always wider than the measured one, mostly an edge of absorption, by 1.0 eV on average; in 15 alloys, mostly of tetrahedral semiconductors, its bowing was 0.2 eV off on average."}, "notes": ["A point with no name holds a band edge of an end member, and in the alloy may lie on a valley's slope.", "In our tests two codes' mixing energies differed by up to 1.3 meV per atom, which here would be 0.04 eV in the interaction parameter.", "The distances are means over each shared site's 6 nearest atoms.", "The formation energy is relative to hcp Mg, hcp Zn, bcc W and O₂ molecules.", "Coordinates of k are in the reciprocal axes of the conventional cell."], "values": {"band_gap_eV": 4.73, "band_gap_with_spin_orbit_eV": 4.72, "gap_type": "indirect", "valence_top_at": "near k = (0.31, 0, −0.3)", "conduction_bottom_at": "zone-boundary point k = (0, 0.5, 0)", "least_direct_gap_eV": 4.8, "gaps_to_the_conduction_edge_at_other_points_eV": {"near k = (0.26, 0.36, −0.25)": 4.96, "Γ": 5.02, "near k = (0.4, 0.29, 0.11)": 5.04, "near k = (0.24, 0.5, 0.39)": 5.09, "near k = (0.01, 0.17, 0.28)": 5.15}, "bowing_at_this_x_eV": 0.18, "end_members_gaps_in_this_structure_eV": {"MgWO4": 4.87, "ZnWO4": 4.41}, "mixing_energy_meV_per_atom": -0.2, "interaction_parameter_eV_per_shared_site": -0.006, "formation_energy_eV_per_atom": -2.526, "density_g_per_cm3": 7.15, "volume_Å3_per_atom": 10.94, "volume_above_vegards_law_percent": 0.0, "mean_nearest_neighbour_distances_Å": {"Mg–O": 2.09, "Zn–O": 2.11}}, "structure": {"cell": {"a": 4.683, "b": 5.696, "c": 4.921, "beta": 90.5}, "sites": [[{"Mg": 0.75, "Zn": 0.25}, "2e", 0, 0.1733, 0.25], ["W", "2f", 0.5, 0.6828, 0.25], ["O", "4g", 0.2432, 0.1232, 0.599], ["O", "4g", 0.2839, 0.3929, 0.0635]], "relaxed_in": "r²SCAN", "starting_structure": "one between the relaxed MgWO4 and ZnWO4, both begun in the structure of MgWO4, which is a measured one from the Crystallography Open Database"}, "ground_state": {"method": "r²SCAN", "program": "dft", "energy_above_hull_meV_per_atom": 0}, "notes_on_the_results": {"notes": ["The structure is the supercell's average, in MgWO4's symmetry, and the atoms lie up to 0.05 Å from its sites. A learned potential took the relaxation's first steps, and DFT finished it."]}, "run_times": {"this_property": ["r²SCAN single point, 3 runs (12 atoms): from 8 s (300 k-points) to 19 s (72 k-points, spin-polarised) on 4 vCPUs, summing to 39 s.", "r²SCAN relaxation (12 atoms, 72 k-points, 7 steps): 10 s on 4 vCPUs (Intel Xeon 6975P-C).", "r²SCAN single point with band energies, 3 runs (12 atoms, 72 k-points): from 5 s (bands at 30 k-points) to 30 s (bands at 163 k-points) on 4 vCPUs, summing to 40 s.", "r²SCAN+SOC single point with band energies (12 atoms, 48 k-points, bands at 14 k-points): 18 s on 4 vCPUs (Intel Xeon Platinum 8488C).", "The learned potential PET-MAD, first guess at the structure, which DFT may not use (12 atoms): 11 s on 4 vCPUs (AMD EPYC).", "r²SCAN single point, 4 runs (12 atoms): from 7 s (80 k-points) to 13 s (72 k-points, spin-polarised) on 4 vCPUs (AMD EPYC), summing to 39 s.", "r²SCAN relaxation (12 atoms, 72 k-points, 7 steps): 11 s on 4 vCPUs (AMD EPYC).", "r²SCAN relaxation (120 atoms, 2×2×2 k-mesh, 5 steps): 72 s on 16 vCPUs (AMD EPYC).", "r²SCAN single point with band energies, 2 runs: 7 s (12 atoms, 72 k-points, bands at 139 k-points) and 46 s (120 atoms, 1 k-point, bands at 12 k-points) on 16 vCPUs (AMD EPYC).", "r²SCAN single point with band energies, 4 runs (12 atoms): from 6 s (72 k-points, bands at 15 k-points) to 8 s (72 k-points, bands at 49 k-points) on 4 vCPUs (AMD EPYC), summing to 26 s.", "The learned potential PET-MAD, relaxations of the shaken end members, with the choice of their supercell (120 atoms): 54 s on 4 vCPUs (Intel Xeon).", "HSE06 single point with band energies, 4 runs (12 atoms, bands at 9 k-points): from 12 s (48 k-points) to 15 s (10 k-points) on 16 vCPUs (AMD EPYC), summing to 55 s.", "icet and the learned potential PET-MAD, search for a special quasirandom structure, and its relaxation to start DFT from (120 atoms): 88 s on 4 vCPUs (Intel Xeon).", "r²SCAN+SOC single point with band energies, 2 runs (12 atoms, 10 k-points, bands at 9 k-points): 11 to 12 s each on 4 vCPUs (AMD EPYC).", "HSE06 single point with unfolded bands (120 atoms, 1 k-point, bands at 9 k-points): 54 min on 16 vCPUs (AMD EPYC).", "Together these used 16 vCPU-hours.", "Of these, the runs added for a random alloy's supercell (methods run: r²SCAN, a learned potential, HSE06, r²SCAN+SOC) used 16 vCPU-hours.", "A calculation may also rest on runs that weren't added for it.", "Its runs, timed or not, include those on its pure end members."]}}